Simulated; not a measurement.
{"material": "amorphous Sr₀.₈Al₀.₂O₁.₁ on GaN", "family": "amorphous insulators on GaN and silicon carbide", "design": {"channel": "GaN", "host": "Sr", "guest": "Al", "share": 0.2, "nitrogen": 0}, "what": "one cell of amorphous Sr₀.₈Al₀.₂O₁.₁", "formula": "Al10Sr40O55", "method": "Quenched from the melt with the learned potential PET-MAD, which also gave the vibrations, and relaxed with its cell in r²SCAN (our DFT code). The gap with vibrations is from one snapshot, so its difference from the gap at rest is noisy. A gap is at Γ. It passes over one filled level for every 20 anions, and up to as many empty ones that are spread over fewer than ten atoms. Our DFT code is version 0.2.0, and VASP is version 6.6.1, in our patched build r10. PET-MAD gives forces in two ways, as the gradient of its energy and by a quicker direct prediction, which needn't agree with it. This cell was quenched with the gradient, and the glasses in the method's own check against measurements with the direct forces. The optical permittivity is from r²SCAN in VASP.", "check_against_measurements": {"summary": "Barriers for holes were compared with 18 photoemission values from three groups, mostly of simple oxides on GaN. A change of insulator within one group's values was 0.63 eV off, against 1.03 eV for predicting no change, but among the metal oxides alone it was hardly better than predicting no change. Barriers for electrons failed the same check (1.6 eV off, no better than no change), and oxynitrides, the interface's own dipole and the other properties are unchecked.", "properties": {"barrier for holes": {"bar": "missed, with an error in a change of 0.63 eV, where 0.5 was allowed and predicting no change gives 1.03", "least_change_taken_as_resolved": "0.65 eV"}}, "failed": {"barrier for electrons": "an error in a change of 1.63 eV, against a bar of 0.50 and 1.60 for predicting no change"}}, "known_limit": "Against 12 measured cases on GaN and SiC, ten of this method's conduction edges were within about 0.8 eV, as often high as low. MgO's was about 3 eV too low, and that of an oxide of Al and Ti 1.5 eV too high. So a change in the barrier for electrons between insulators was no better than predicting none.", "caveats": ["By our own rule, a cell is partly crystallised if its cations' strongest Bragg peak is over half a perfect crystal's. Glassy ones have 0.15 to 0.4 of it, and some lie between.", "The hybrid's gaps of these glasses can miss those of real films by about 2 eV either way. Silica's is 9.9 eV against a measured 8.9 (Afanas'ev and Stesmans, 2000), and MgO's barriers on GaN are 2.3 eV for holes and 0.1 for electrons, against a measured 1.2 and 2.8 (Supardan and colleagues, 2019)."], "quench_ps": 13.8, "partly_crystallised": false, "density_g_cm3": 4.187, "optical_permittivity_zz": 3.125, "gap_ev": {"r2scan": 2.943, "hse06": 3.883, "dielectric_dependent_pbe0": 5.206, "dielectric_dependent_pbe0_with_vibrations": 5.027}, "cations": {"Al": {"anions_around": 4.0, "median_bond_angstrom": 1.776}, "Sr": {"anions_around": 5.625, "median_bond_angstrom": 2.546}}, "largest_force_left_ev_angstrom": 0.052, "structure_from_learned_potential": {"lattice_angstrom": [[12.29, 0.0, 0.0], [0.0, 12.29, 0.0], [0.0, 0.0, 12.29]], "sites_fractional": [["Al", 0.6826, 0.1433, 0.3226], ["O", 0.6514, 0.4691, 0.4717], ["O", 0.0446, 0.3084, 0.7674], ["Al", 0.3513, 0.0626, 0.563], ["Sr", 0.854, 0.1328, 0.088], ["O", 0.9394, 0.5314, 0.3792], ["O", 0.715, 0.6737, 0.6379], ["Sr", 0.0356, 0.2866, 0.5624], ["O", 0.9177, 0.0982, 0.8949], ["O", 0.3504, 0.6861, 0.7648], ["O", 0.8168, 0.1837, 0.2842], ["O", 0.9877, 0.047, 0.2558], ["O", 0.2063, 0.9932, 0.2712], ["O", 0.0835, 0.8724, 0.1127], ["Sr", 0.8629, 0.7868, 0.7267], ["Al", 0.5581, 0.0432, 0.1062], ["Sr", 0.1001, 0.6928, 0.0316], ["Sr", 0.0256, 0.9253, 0.9099], ["Al", 0.0761, 0.9294, 0.2422], ["Sr", 0.6397, 0.4806, 0.9024], ["O", 0.996, 0.565, 0.1264], ["Al", 0.5608, 0.3662, 0.4179], ["Sr", 0.3557, 0.0222, 0.8546], ["Sr", 0.85, 0.283, 0.8129], ["Sr", 0.9854, 0.5643, 0.8109], ["Sr", 0.8582, 0.9187, 0.4093], ["O", 0.9476, 0.7409, 0.9073], ["Sr", 0.6816, 0.0727, 0.8885], ["O", 0.7342, 0.7444, 0.4061], ["O", 0.5004, 0.1034, 0.9888], ["O", 0.0127, 0.9207, 0.71], ["O", 0.7507, 0.4645, 0.2076], ["Sr", 0.5641, 0.7867, 0.7765], ["Sr", 0.8484, 0.6353, 0.2355], ["O", 0.6724, 0.7213, 0.1669], ["Sr", 0.3658, 0.5125, 0.8832], ["O", 0.2714, 0.9442, 0.5848], ["O", 0.2328, 0.0937, 0.0112], ["O", 0.686, 0.9803, 0.0838], ["Sr", 0.3998, 0.2886, 0.6925], ["Al", 0.3222, 0.761, 0.885], ["O", 0.4693, 0.4241, 0.0314], ["Al", 0.3203, 0.6121, 0.4013], ["Sr", 0.3614, 0.4768, 0.189], ["Sr", 0.6078, 0.024, 0.5721], ["Sr", 0.3672, 0.2471, 0.02], ["O", 0.8316, 0.4674, 0.8651], ["Sr", 0.5359, 0.5665, 0.6085], ["O", 0.5849, 0.1437, 0.2136], ["O", 0.6051, 0.6685, 0.9214], ["Sr", 0.1418, 0.1759, 0.1915], ["Sr", 0.4971, 0.7317, 0.0656], ["Sr", 0.0684, 0.4374, 0.2528], ["Sr", 0.3027, 0.3528, 0.4408], ["O", 0.0241, 0.2669, 0.3537], ["O", 0.2477, 0.7086, 0.4833], ["O", 0.2221, 0.5294, 0.3343], ["O", 0.7434, 0.2702, 0.9978], ["O", 0.652, 0.2551, 0.4052], ["O", 0.8576, 0.3571, 0.5869], ["O", 0.9477, 0.095, 0.482], ["O", 0.209, 0.8487, 0.8759], ["O", 0.0346, 0.8488, 0.3529], ["O", 0.1716, 0.5064, 0.8187], ["O", 0.2981, 0.2873, 0.2162], ["O", 0.713, 0.1526, 0.7091], ["O", 0.5552, 0.8111, 0.5603], ["Sr", 0.8775, 0.4193, 0.0523], ["Sr", 0.0688, 0.6719, 0.4263], ["O", 0.7217, 0.8908, 0.8274], ["Sr", 0.1332, 0.0102, 0.465], ["Sr", 0.0899, 0.1991, 0.9243], ["Sr", 0.3923, 0.1113, 0.3034], ["O", 0.4179, 0.6702, 0.3113], ["Sr", 0.282, 0.9241, 0.0923], ["Sr", 0.393, 0.8361, 0.4591], ["O", 0.3782, 0.5326, 0.5041], ["O", 0.2165, 0.3764, 0.6309], ["O", 0.5046, 0.4139, 0.298], ["O", 0.4781, 0.3159, 0.52], ["O", 0.4245, 0.0934, 0.6829], ["O", 0.446, 0.0228, 0.4616], ["O", 0.3101, 0.6728, 0.0011], ["Al", 0.1725, 0.3719, 0.7693], ["Sr", 0.1645, 0.8153, 0.6807], ["O", 0.7737, 0.8935, 0.5798], ["O", 0.5274, 0.4327, 0.749], ["Sr", 0.8183, 0.3701, 0.3702], ["O", 0.2647, 0.1579, 0.496], ["Sr", 0.6153, 0.3324, 0.1413], ["O", 0.6911, 0.018, 0.3845], ["Sr", 0.7555, 0.7872, 0.9909], ["Sr", 0.6066, 0.5916, 0.3123], ["Sr", 0.6232, 0.8748, 0.2708], ["Al", 0.6931, 0.7782, 0.5409], ["O", 0.2702, 0.3025, 0.8513], ["O", 0.4654, 0.9541, 0.1751], ["O", 0.0103, 0.2746, 0.0856], ["O", 0.0203, 0.648, 0.6276], ["Al", 0.9422, 0.1499, 0.3479], ["Sr", 0.6678, 0.3139, 0.6189], ["O", 0.429, 0.8528, 0.9167], ["Sr", 0.2345, 0.5746, 0.6372], ["Sr", 0.8453, 0.5501, 0.5543], ["Sr", 0.8763, 0.0472, 0.6725]]}, "structure_after_r2scan": {"lattice_angstrom": [[12.274, -0.088, 0.339], [-0.088, 12.434, -0.299], [0.339, -0.299, 12.112]], "sites_fractional": [["Al", 0.6849, 0.1399, 0.3359], ["O", 0.6574, 0.4694, 0.4698], ["O", 0.039, 0.3315, 0.7736], ["Al", 0.3615, 0.0503, 0.556], ["Sr", 0.8599, 0.1308, 0.0918], ["O", 0.9393, 0.5186, 0.3747], ["O", 0.7002, 0.6775, 0.6485], ["Sr", 0.0263, 0.2954, 0.5613], ["O", 0.9275, 0.1021, 0.8839], ["O", 0.3667, 0.6969, 0.7315], ["O", 0.8194, 0.1821, 0.296], ["O", 0.9864, 0.0461, 0.2504], ["O", 0.2078, 0.0018, 0.2581], ["O", 0.0884, 0.8765, 0.1009], ["Sr", 0.8621, 0.7821, 0.7292], ["Al", 0.5687, 0.0406, 0.1179], ["Sr", 0.1016, 0.6943, 0.0206], ["Sr", 0.0244, 0.9257, 0.9077], ["Al", 0.08, 0.9341, 0.2349], ["Sr", 0.6326, 0.4987, 0.9161], ["O", 0.9978, 0.5672, 0.1267], ["Al", 0.5636, 0.3669, 0.4241], ["Sr", 0.3199, 0.0078, 0.8096], ["Sr", 0.846, 0.2855, 0.8158], ["Sr", 0.9781, 0.5578, 0.8097], ["Sr", 0.8607, 0.9177, 0.4106], ["O", 0.9473, 0.7414, 0.9042], ["Sr", 0.6822, 0.0816, 0.8983], ["O", 0.8177, 0.7238, 0.4396], ["O", 0.5167, 0.1233, 0.0198], ["O", 0.0069, 0.9133, 0.6963], ["O", 0.7436, 0.4558, 0.2067], ["Sr", 0.5862, 0.7945, 0.7949], ["Sr", 0.8373, 0.6272, 0.245], ["O", 0.6647, 0.7318, 0.1992], ["Sr", 0.3629, 0.5126, 0.8847], ["O", 0.27, 0.9515, 0.6121], ["O", 0.2282, 0.093, 0.983], ["O", 0.6995, 0.9916, 0.0803], ["Sr", 0.395, 0.2885, 0.6928], ["Al", 0.3274, 0.7659, 0.8614], ["O", 0.4673, 0.4201, 0.0272], ["Al", 0.3098, 0.6251, 0.382], ["Sr", 0.3649, 0.4604, 0.1933], ["Sr", 0.6159, 0.04, 0.5762], ["Sr", 0.3682, 0.2401, 0.008], ["O", 0.8204, 0.4673, 0.8758], ["Sr", 0.5294, 0.5601, 0.613], ["O", 0.5867, 0.1333, 0.2353], ["O", 0.6077, 0.6877, 0.9419], ["Sr", 0.141, 0.1749, 0.1868], ["Sr", 0.4824, 0.7383, 0.092], ["Sr", 0.0682, 0.4354, 0.2479], ["Sr", 0.3071, 0.3429, 0.4294], ["O", 0.0287, 0.2634, 0.3549], ["O", 0.2314, 0.7212, 0.4685], ["O", 0.2204, 0.5153, 0.3495], ["O", 0.7535, 0.2583, 0.0026], ["O", 0.6432, 0.2477, 0.4285], ["O", 0.8524, 0.3649, 0.594], ["O", 0.9538, 0.0943, 0.487], ["O", 0.2047, 0.8402, 0.8566], ["O", 0.0423, 0.8587, 0.3496], ["O", 0.1748, 0.5243, 0.8078], ["O", 0.3061, 0.2704, 0.212], ["O", 0.712, 0.1599, 0.7137], ["O", 0.5818, 0.7572, 0.4749], ["Sr", 0.8765, 0.417, 0.0555], ["Sr", 0.0454, 0.68, 0.4215], ["O", 0.7418, 0.8985, 0.8409], ["Sr", 0.1381, 0.9995, 0.4697], ["Sr", 0.09, 0.2107, 0.9171], ["Sr", 0.3856, 0.0926, 0.3013], ["O", 0.3977, 0.6525, 0.2653], ["Sr", 0.2873, 0.9315, 0.0679], ["Sr", 0.3982, 0.798, 0.5404], ["O", 0.395, 0.5858, 0.4849], ["O", 0.2174, 0.376, 0.6236], ["O", 0.5016, 0.3994, 0.3056], ["O", 0.4692, 0.355, 0.5332], ["O", 0.4351, 0.0994, 0.6695], ["O", 0.4511, 0.9801, 0.4598], ["O", 0.3148, 0.688, 0.9805], ["Al", 0.1706, 0.3867, 0.7665], ["Sr", 0.1477, 0.8009, 0.6713], ["O", 0.7489, 0.8933, 0.5879], ["O", 0.5223, 0.4372, 0.7616], ["Sr", 0.8138, 0.3694, 0.3667], ["O", 0.2884, 0.143, 0.4837], ["Sr", 0.6071, 0.3132, 0.1358], ["O", 0.6977, 0.0167, 0.3922], ["Sr", 0.7552, 0.804, 0.0149], ["Sr", 0.5796, 0.5958, 0.3292], ["Sr", 0.5827, 0.8797, 0.3157], ["Al", 0.7082, 0.7635, 0.5347], ["O", 0.2623, 0.322, 0.8501], ["O", 0.47, 0.9435, 0.1651], ["O", 0.0147, 0.2804, 0.09], ["O", 0.0174, 0.6414, 0.6274], ["Al", 0.945, 0.1474, 0.3532], ["Sr", 0.6666, 0.322, 0.6303], ["O", 0.4218, 0.8719, 0.8895], ["Sr", 0.2281, 0.57, 0.6145], ["Sr", 0.8409, 0.5526, 0.5533], ["Sr", 0.8717, 0.04, 0.6853]]}, "run_times": ["r²SCAN and HSE06 on the channel's crystal in our DFT code (4 atoms): 11 s on 16 vCPUs (Intel Xeon).", "melt and quench of the insulator on the channel with PET-MAD, 10 runs (282 atoms): 695 to 1,873 s each on 16 vCPUs (AMD EPYC, Intel Xeon).", "r²SCAN relaxation of the stack in our DFT code, 10 runs (372 atoms): 544 to 1,100 s each on 16 vCPUs (AMD EPYC, Intel Xeon).", "melt, quench and vibrations of the glass with PET-MAD, on its energy's gradient, 6 runs (105 atoms): 1,636 to 2,085 s each on 4 vCPUs (Intel Xeon).", "r²SCAN relaxation of the glass in our DFT code, 6 runs (105 atoms): 107 to 632 s each on 16 vCPUs (AMD EPYC, Intel Xeon).", "levels of the glass in our DFT code, once with HSE06 and twice with dielectric-dependent PBE0, 6 runs (105 atoms): 233 to 702 s each on 16 vCPUs (AMD EPYC, Intel Xeon)."]}